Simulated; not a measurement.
{"formula": "GaRhSe3", "space_group": "Pnma", "property": "phonon spectrum", "method": {"name": "harmonic phonons by finite displacements in r²SCAN+rVV10", "program": "The DFT code for the forces and phonopy 4.13 for the interpolation, with our own scripts for the force constants and sums", "known_error": "In our tests of r²SCAN on insulators without moments, the highest optical frequency at Γ, without any longitudinal shift, was typically 1.3% from the measured one (91 crystals) and the entropy at 298 K 1.2% (62), with nine in ten within about 6 and 4%, but one soft polar mode was 30% too low."}, "notes": ["The force constants are from frozen waves at 8 distinct wavevectors, on a superlattice that is at least 7 Å across.", "The LO–TO splitting is from Born charges and ε∞ found by perturbation theory with r²SCAN.", "The optical frequencies at Γ are without the shift of the longitudinal modes.", "On a superlattice under 10 Å across the displacements may be off by 5% or more, since it has few of the long waves on which they rest.", "The sums over the modes are given whether or not the crystal survives to each temperature, and leave out anharmonicity and thermal expansion.", "An instability between the calculated wavevectors could be missed, as could a weak one to a uniform strain.", "The Debye temperature is that of a Debye spectrum with the same mean frequency, and can lie far from the usual one, which rests on the sound waves.", "The dispersion's lines are in the reciprocal axes of the conventional cell, and run from Γ up to the wave that doubles the primitive cell. A point with * is interpolated, which is least sure for the lowest branches, and can make a real mode imaginary. At ζ = 0 the longitudinal modes have their shift for that direction. On a superlattice under 10 Å across, a low mode with * can be off by half or more, as one was in our test of HfVGe.", "Wavevectors q are in the reciprocal axes of the conventional cell.", "The remaining notes are on the crystal's structure and ground state.", "The gap in r²SCAN+rVV10 is typically 20 to 30% too narrow, by our tests."], "values": {"has_imaginary_modes": false, "highest_frequency_cm-1": 296, "optical_frequencies_at_gamma_cm-1": [22, 40, 49, 54, 55, 57, 60, 69, 79, 84, 84, 87, 88, 100, 104, 117, 118, 129, 134, 138, 142, 161, 163, 170, 172, 174, 177, 184, 187, 199, 203, 218, 219, 220, 224, 226, 226, 235, 235, 235, 236, 236, 236, 240, 241, 251, 253, 254, 255, 262, 267, 268, 271, 280, 285, 290, 291], "highest_longitudinal_frequency_at_gamma_cm-1": 296, "frequencies_at_zone_boundary_cm-1": {"q = (1/2, 0, 1/2)": [22, 22, 27, 27, 43, 43, 47, 47, 53, 53, 80, 80, 90, 90, 93, 93, 102, 102, 111, 111, 126, 126, 146, 146, 162, 162, 171, 171, 175, 175, 187, 187, 203, 203, 219, 219, 222, 222, 224, 224, 235, 235, 235, 235, 235, 235, 242, 242, 252, 252, 254, 254, 266, 266, 267, 267, 290, 290, 291, 291], "q = (0, 0, 1/2)": [23, 23, 24, 24, 39, 39, 54, 54, 56, 56, 70, 70, 79, 79, 100, 100, 103, 103, 114, 114, 136, 136, 142, 142, 162, 162, 171, 171, 175, 175, 185, 185, 202, 202, 219, 219, 221, 221, 226, 226, 235, 235, 235, 235, 236, 236, 240, 240, 253, 253, 254, 254, 265, 265, 269, 269, 283, 283, 294, 294], "q = (1/2, 0, 0)": [27, 27, 32, 32, 40, 40, 53, 53, 53, 53, 67, 67, 80, 80, 102, 102, 106, 106, 112, 112, 131, 131, 139, 139, 162, 162, 171, 171, 176, 176, 186, 186, 202, 202, 219, 219, 222, 222, 225, 225, 235, 235, 235, 235, 236, 236, 241, 241, 253, 253, 254, 254, 267, 267, 267, 267, 286, 286, 292, 292], "q = (0, 1/2, 0)": [73, 73, 81, 81, 83, 83, 90, 90, 100, 100, 106, 106, 116, 116, 121, 121, 126, 126, 144, 144, 151, 151, 152, 152, 167, 167, 167, 167, 186, 186, 186, 186, 210, 210, 217, 217, 220, 220, 222, 222, 226, 226, 226, 226, 243, 243, 244, 244, 248, 248, 254, 254, 256, 256, 261, 261, 275, 275, 281, 281], "q = (0, 1/2, 1/2)": [76, 76, 81, 81, 83, 83, 92, 92, 98, 98, 105, 105, 114, 114, 120, 120, 130, 130, 142, 142, 151, 151, 153, 153, 167, 167, 167, 167, 186, 186, 187, 187, 211, 211, 216, 216, 221, 221, 222, 222, 224, 224, 227, 227, 242, 242, 244, 244, 248, 248, 254, 254, 256, 256, 260, 260, 275, 275, 282, 282], "q = (1/2, 1/2, 0)": [77, 77, 77, 77, 89, 89, 89, 89, 100, 100, 100, 100, 119, 119, 119, 119, 136, 136, 136, 136, 152, 152, 152, 152, 167, 167, 167, 167, 186, 186, 186, 186, 214, 214, 214, 214, 221, 221, 221, 221, 226, 226, 226, 226, 243, 243, 243, 243, 251, 251, 251, 251, 259, 259, 259, 259, 279, 279, 279, 279], "q = (1/2, 1/2, 1/2)": [79, 79, 79, 79, 88, 88, 88, 88, 102, 102, 102, 102, 117, 117, 117, 117, 136, 136, 136, 136, 152, 152, 152, 152, 167, 167, 167, 167, 187, 187, 187, 187, 214, 214, 214, 214, 221, 221, 221, 221, 226, 226, 226, 226, 243, 243, 243, 243, 251, 251, 251, 251, 258, 258, 258, 258, 279, 279, 279, 279]}, "dispersion_cm-1": {"(ζ, 0, 0)": {"ζ = 0": [0, 0, 0, 22, 40, 49, 55, 55, 57, 60, 69, 79, 84, 85, 87, 88, 100, 104, 117, 118, 134, 135, 138, 142, 161, 163, 170, 172, 174, 178, 184, 187, 199, 203, 218, 219, 220, 224, 226, 226, 235, 235, 235, 236, 236, 236, 240, 241, 251, 253, 254, 256, 262, 268, 269, 271, 280, 290, 291, 292], "ζ = 1/4*": [14, 18, 22, 30, 36, 50, 51, 52, 54, 64, 69, 72, 73, 86, 96, 100, 100, 104, 115, 117, 132, 133, 137, 141, 161, 163, 170, 171, 174, 178, 185, 187, 200, 203, 218, 219, 221, 223, 226, 226, 235, 235, 235, 235, 236, 236, 240, 242, 251, 254, 254, 254, 264, 268, 268, 270, 282, 289, 291, 292], "ζ = 1/2": [27, 27, 32, 32, 40, 40, 53, 53, 53, 53, 67, 67, 80, 80, 102, 102, 106, 106, 112, 112, 131, 131, 139, 139, 162, 162, 171, 171, 176, 176, 186, 186, 202, 202, 219, 219, 222, 222, 225, 225, 235, 235, 235, 235, 236, 236, 241, 241, 253, 253, 254, 254, 267, 267, 267, 267, 286, 286, 292, 292]}, "(0, ζ, 0)": {"ζ = 0": [0, 0, 0, 22, 40, 49, 55, 55, 57, 60, 69, 79, 84, 84, 87, 90, 100, 104, 117, 118, 129, 134, 138, 142, 162, 163, 170, 172, 174, 177, 184, 187, 199, 203, 218, 219, 220, 224, 226, 226, 235, 235, 235, 236, 236, 240, 241, 241, 251, 253, 255, 260, 262, 267, 268, 271, 280, 285, 290, 291], "ζ = 1/4*": [41, 50, 52, 66, 68, 69, 82, 85, 86, 88, 94, 99, 105, 112, 114, 114, 124, 126, 127, 129, 134, 137, 139, 142, 162, 165, 168, 170, 176, 177, 180, 181, 196, 203, 214, 214, 219, 222, 223, 228, 229, 230, 235, 235, 244, 244, 244, 247, 251, 252, 253, 256, 260, 262, 263, 267, 278, 278, 280, 282], "ζ = 1/2": [73, 73, 81, 81, 83, 83, 90, 90, 100, 100, 106, 106, 116, 116, 121, 121, 126, 126, 144, 144, 151, 151, 152, 152, 167, 167, 167, 167, 186, 186, 186, 186, 210, 210, 217, 217, 220, 220, 222, 222, 226, 226, 226, 226, 243, 243, 244, 244, 248, 248, 254, 254, 256, 256, 261, 261, 275, 275, 281, 281]}, "(0, 0, ζ)": {"ζ = 0": [0, 0, 0, 22, 40, 49, 55, 55, 57, 60, 69, 79, 84, 84, 87, 88, 100, 104, 117, 118, 129, 138, 142, 146, 161, 163, 170, 172, 174, 177, 184, 187, 199, 204, 218, 219, 220, 224, 226, 227, 235, 235, 235, 236, 236, 236, 240, 241, 251, 253, 254, 255, 262, 267, 269, 271, 280, 285, 290, 296], "ζ = 1/4*": [12, 14, 18, 26, 34, 50, 52, 54, 56, 59, 72, 72, 75, 85, 93, 96, 101, 104, 116, 116, 131, 139, 141, 145, 161, 163, 170, 172, 174, 176, 184, 186, 200, 203, 218, 219, 220, 223, 226, 227, 235, 235, 235, 235, 236, 236, 240, 241, 251, 254, 254, 254, 263, 267, 269, 270, 281, 284, 292, 296], "ζ = 1/2": [23, 23, 24, 24, 39, 39, 54, 54, 56, 56, 70, 70, 79, 79, 100, 100, 103, 103, 114, 114, 136, 136, 142, 142, 162, 162, 171, 171, 175, 175, 185, 185, 202, 202, 219, 219, 221, 221, 226, 226, 235, 235, 235, 235, 236, 236, 240, 240, 253, 253, 254, 254, 265, 265, 269, 269, 283, 283, 294, 294]}}, "density_of_states": {"bin_width_cm-1": 20, "percent_of_modes": [0, 2, 4, 6, 8, 9, 7, 4, 10, 4, 6, 14, 14, 7, 4]}, "mean_frequency_cm-1": 176, "mean_frequency_by_element_cm-1": {"Ga": 180, "Rh": 192, "Se": 169}, "debye_temperature_of_the_mean_frequency_K": 337, "widest_gap_cm-1": 9, "branch_groups": [{"branches": 24, "range_cm-1": [0, 153], "kinetic_energy_percent": {"Se": 64, "Ga": 23, "Rh": 13}}, {"branches": 8, "range_cm-1": [161, 187], "kinetic_energy_percent": {"Se": 84, "Rh": 13}}, {"branches": 28, "range_cm-1": [196, 296], "kinetic_energy_percent": {"Se": 50, "Rh": 28, "Ga": 23}}], "zero_point_energy_meV_per_atom": 32.7, "vibrational_free_energy_meV_per_atom": {"50 K": 32, "100 K": 28, "200 K": 10, "298 K": -19, "600 K": -151, "1000 K": -385}, "vibrational_entropy_J_per_K_mol_atoms": {"50 K": 3.5, "100 K": 10.9, "200 K": 23.9, "298 K": 32.9, "600 K": 49.7, "1000 K": 62.3}, "isochoric_heat_capacity_J_per_K_mol_atoms": {"50 K": 6.6, "100 K": 15.0, "200 K": 21.5, "298 K": 23.3, "600 K": 24.5, "1000 K": 24.8}, "isochoric_specific_heat_at_298_K_J_per_g_K": 0.284, "mean_on_site_force_constant_N_per_m": {"Ga": 163, "Rh": 251, "Se": 155}, "rms_displacement_along_one_axis_at_298_K_Å": {"Ga": 0.106, "Rh": 0.079, "Se": 0.095}, "rms_displacement_along_one_axis_at_0_K_Å": {"Ga": 0.044, "Rh": 0.034, "Se": 0.041}, "rms_displacement_by_axis_at_298_K_Å": {"Ga": {"a": 0.112, "b": 0.097, "c": 0.109}, "Rh": {"a": 0.082, "b": 0.072, "c": 0.084}, "Se": {"a": 0.097, "b": 0.087, "c": 0.1}}}, "structure": {"cell": {"a": 10.032, "b": 3.766, "c": 12.448}, "sites": [["Ga", "4c", 0.236, 0.25, 0.2031], ["Rh", "4c", 0.407, 0.25, 0.8916], ["Se", "4c", 0.2617, 0.25, 0.3938], ["Se", "4c", 0.4123, 0.25, 0.6867], ["Se", "4c", 0.4323, 0.25, 0.0902]], "relaxed_in": "r²SCAN+rVV10", "starting_structure": "a calculated one from the Alexandria database"}, "ground_state": {"method": "r²SCAN+rVV10", "program": "dft", "energy_above_hull_meV_per_atom": 9, "magnetic_order": "none"}, "notes_on_the_results": {"notes": ["The zone's boundary is listed only where a wave doubles the cell. The softest mode there has 58% of its kinetic energy on Se, 29% on Rh and 13% on Ga."]}, "run_times": {"this_property": ["r²SCAN+rVV10 single point (20 atoms, 48 k-points): 50 s on 4 vCPUs (Intel Xeon).", "r²SCAN+rVV10 single point, 82 runs: from 9 s (20 atoms, 48 k-points) to 2.1 min (40 atoms, 24 k-points) on 16 vCPUs, summing to 76 min.", "r²SCAN DFPT permittivity and Born charges with their ground state (20 atoms, 60 k-points, further k-points of its own for the field's response): 2.8 min on 16 vCPUs (Intel Xeon).", "phonopy, phonon spectrum and thermal properties from given force constants (20 atoms): 2 s on 4 vCPUs (AMD EPYC).", "phonopy, phonon density of states from given force constants (20 atoms): 1 s on 4 vCPUs (AMD EPYC).", "phonopy, phonon dispersion from given force constants (20 atoms): 1 s on 4 vCPUs (AMD EPYC).", "Together these used 21 vCPU-hours."]}}